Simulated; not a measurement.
{"formula": "BaSm2Ti4O12", "space_group": "Pm", "property": "the electronic and static permittivities, Born charges and optical vibrations at Γ", "method": {"name": "the dielectric response, starting from the crystal as relaxed in revPBE", "program": "Our DFT code and perhaps", "run_in": "revPBE", "as_run": ["Our DFT code calculated the response to a field by perturbation theory in revPBE, for the relaxed crystal."], "by_quantity": ["birefringence: revPBE, of the electrons alone, at long wavelengths; in size", "refractive index: revPBE, of the electrons alone, at long wavelengths"], "in_general": "Perturbation theory gives the electronic permittivity and, except in most magnets, the Born charges. Where it can't take the ground state's functional, another stands in. Harmonic vibrations give the ions' part. Against measurements, r²SCAN's electronic permittivity was typically 5% off (HSE06's 2%), at worst 31% high or 66% low, and the top frequency 3%. Across 120 crystals, r²SCAN's static permittivity was typically 4% off below 20, and 21% above. Our DFT code gives the electrons' response and force constants. A repeat uses VASP. Our own scripts take slopes where runs give only forces or Berry phases, impose symmetry and sum rules, find the modes, and apply Gonze and Lee's formulas.", "caveats": ["The real crystal is orthorhombic, with some Ba and some vacancies on the Sm sites at random. This is an ordered model of it.", "Our PAW files hold the 4f electrons of Sm in the core, as those of a trivalent ion, so its 4f moments and levels are left out unless a method treats that shell by name."]}, "values": {"electronic_permittivity": 5.67, "static_permittivity": null, "refractive_index": 2.381, "birefringence": 0.103, "lowest_optical_vibration_at_Γ_in_cm⁻¹": null, "highest_vibration_at_Γ_without_the_longitudinal_shift_in_cm⁻¹": null, "highest_vibration_at_Γ_with_the_longitudinal_shift_in_cm⁻¹": null}, "structure": {"cell": {"a": 12.384, "b": 7.698, "c": 23.228, "beta": 91.03}, "sites": [["Ba", "1a", -0.0068, 0, -0.0003], ["Ba", "1a", 0.0935, 0, 0.2716], ["Ba", "1a", 0.3111, 0, 0.6347], ["Ba", "1a", 0.6059, 0, 0.1502], ["Ba", "1a", 0.8154, 0, 0.7617], ["Ba", "1b", 0.103, 0.5, 0.261], ["Ba", "1b", 0.3216, 0.5, 0.623], ["Ba", "1b", 0.5934, 0.5, 0.1328], ["Ba", "1b", 0.8135, 0.5, 0.7493], ["Sm", "1a", 0.1242, 0, 0.8162], ["Sm", "1a", 0.2076, 0, 0.4543], ["Sm", "1a", 0.2774, 0, 0.0764], ["Sm", "1a", 0.3857, 0, 0.8949], ["Sm", "1a", 0.5262, 0, 0.402], ["Sm", "1a", 0.617, 0, 0.5705], ["Sm", "1a", 0.678, 0, 0.9617], ["Sm", "1a", 0.7796, 0, 0.3169], ["Sm", "1a", 0.9064, 0, 0.502], ["Sm", "1b", 0.0284, 0.5, 0.9972], ["Sm", "1b", 0.1302, 0.5, 0.8211], ["Sm", "1b", 0.211, 0.5, 0.438], ["Sm", "1b", 0.2807, 0.5, 0.0804], ["Sm", "1b", 0.4316, 0.5, 0.8908], ["Sm", "1b", 0.6235, 0.5, 0.5794], ["Sm", "1b", 0.7268, 0.5, 0.941], ["Sm", "1b", 0.7872, 0.5, 0.3254], ["Sm", "1b", 0.8997, 0.5, 0.49], ["Ti", "2c", -0.0017, 0.2484, 0.387], ["Ti", "2c", 0.0578, 0.2515, 0.7024], ["Ti", "2c", 0.0698, 0.2516, 0.1206], ["Ti", "2c", 0.1132, 0.2569, 0.5506], ["Ti", "2c", 0.2123, 0.2536, 0.9462], ["Ti", "2c", 0.3073, 0.2471, 0.3442], ["Ti", "2c", 0.3348, 0.2485, 0.7776], ["Ti", "2c", 0.3483, 0.2464, 0.193], ["Ti", "2c", 0.4183, 0.2591, 0.5022], ["Ti", "2c", 0.493, 0.252, 0.0114], ["Ti", "2c", 0.5592, 0.2432, 0.6896], ["Ti", "2c", 0.5728, 0.2553, 0.2847], ["Ti", "2c", 0.6163, 0.2499, 0.8431], ["Ti", "2c", 0.7026, 0.2588, 0.4484], ["Ti", "2c", 0.7967, 0.2501, 0.0546], ["Ti", "2c", 0.8311, 0.2539, 0.6123], ["Ti", "2c", 0.846, 0.2565, 0.2086], ["Ti", "2c", 0.9186, 0.2523, 0.8828], ["O", "1a", 0.0294, 0, 0.4064], ["O", "1a", 0.0427, 0, 0.7272], ["O", "1a", 0.0904, 0, 0.1002], ["O", "1a", 0.0816, 0, 0.5363], ["O", "1a", 0.2297, 0, 0.9681], ["O", "1a", 0.2648, 0, 0.3479], ["O", "1a", 0.3099, 0, 0.7773], ["O", "1a", 0.3735, 0, 0.1739], ["O", "1a", 0.4291, 0, 0.4932], ["O", "1a", 0.4907, 0, 0.9822], ["O", "1a", 0.5235, 0, 0.6679], ["O", "1a", 0.6023, 0, 0.2763], ["O", "1a", 0.6269, 0, 0.8588], ["O", "1a", 0.6832, 0, 0.4703], ["O", "1a", 0.8046, 0, 0.063], ["O", "1a", 0.8101, 0, 0.5892], ["O", "1a", 0.846, 0, 0.2198], ["O", "1a", 0.9108, 0, 0.8778], ["O", "1b", 0.0352, 0.5, 0.716], ["O", "1b", 0.1, 0.5, 0.1184], ["O", "1b", 0.1366, 0.5, 0.5592], ["O", "1b", 0.1949, 0.5, 0.9239], ["O", "1b", 0.3046, 0.5, 0.3466], ["O", "1b", 0.3188, 0.5, 0.8048], ["O", "1b", 0.3607, 0.5, 0.1711], ["O", "1b", 0.3688, 0.5, 0.5028], ["O", "1b", 0.5048, 0.5, 0.0143], ["O", "1b", 0.5556, 0.5, 0.6742], ["O", "1b", 0.5932, 0.5, 0.3013], ["O", "1b", 0.5921, 0.5, 0.835], ["O", "1b", 0.7326, 0.5, 0.4286], ["O", "1b", 0.7677, 0.5, 0.0423], ["O", "1b", 0.8016, 0.5, 0.6229], ["O", "1b", 0.8819, 0.5, 0.2324], ["O", "1b", 0.9075, 0.5, 0.9127], ["O", "1b", 0.9551, 0.5, 0.3903], ["O", "2c", 0.0079, 0.2351, 0.1899], ["O", "2c", 0.0464, 0.2473, 0.9305], ["O", "2c", 0.0759, 0.2982, 0.4704], ["O", "2c", 0.1333, 0.2309, 0.6386], ["O", "2c", 0.1343, 0.29, 0.3561], ["O", "2c", 0.1729, 0.3023, 0.025], ["O", "2c", 0.1767, 0.2666, 0.758], ["O", "2c", 0.2294, 0.2379, 0.138], ["O", "2c", 0.2334, 0.1935, 0.8667], ["O", "2c", 0.2577, 0.2026, 0.5388], ["O", "2c", 0.2699, 0.2482, 0.2567], ["O", "2c", 0.3154, 0.2384, 0.4268], ["O", "2c", 0.3672, 0.2801, 0.9543], ["O", "2c", 0.3979, 0.2695, 0.7082], ["O", "2c", 0.4126, 0.232, 0.0752], ["O", "2c", 0.4494, 0.2269, 0.8329], ["O", "2c", 0.4532, 0.2064, 0.3324], ["O", "2c", 0.4791, 0.2649, 0.5759], ["O", "2c", 0.5076, 0.2681, 0.2121], ["O", "2c", 0.5443, 0.278, 0.4617], ["O", "2c", 0.5877, 0.2863, 0.9246], ["O", "2c", 0.6363, 0.225, 0.7554], ["O", "2c", 0.6332, 0.2079, 0.0441], ["O", "2c", 0.6685, 0.1973, 0.3691], ["O", "2c", 0.672, 0.2267, 0.6359], ["O", "2c", 0.732, 0.2703, 0.2617], ["O", "2c", 0.7347, 0.3038, 0.5292], ["O", "2c", 0.7671, 0.2877, 0.8528], ["O", "2c", 0.7684, 0.2762, 0.1431], ["O", "2c", 0.8122, 0.2227, 0.9732], ["O", "2c", 0.8601, 0.2196, 0.4382], ["O", "2c", 0.8976, 0.23, 0.684], ["O", "2c", 0.9239, 0.2148, 0.319], ["O", "2c", 0.9452, 0.2762, 0.5622], ["O", "2c", 0.9535, 0.2862, 0.066], ["O", "2c", 0.9829, 0.2836, 0.8148]], "relaxed_in": "revPBE", "starting_structure": "a guess, made by putting Sm into the structure of BaNd2Ti4O12 from the Crystallography Open Database"}, "notes_on_the_results": {"notes": ["Our DFT code calculated the response to a field by perturbation theory in revPBE, for the relaxed crystal.", "Electronic permittivity ε∞, with the ions held: 5.95 along b, and from 5.46 to 5.61 in the plane of a and c, with a mean of 5.67. Well below the gap and above the vibrations, the mean gives a refractive index of 2.381, and the birefringence is 0.103.", "Born charges in e, as means over directions, with their range over an element's sites: Ba +2.73 to +3.00, Sm +3.84 to +4.24, Ti +5.50 to +6.62, O −3.27 to −2.48.", "The run for the vibrations at Γ was stopped at our time limit, so neither they nor the static permittivity are given."]}, "run_times": {"this_calculation": ["Our DFT code, revPBE DFPT Γ-point phonons, permittivity and Born charges with their ground state, unfinished (171 atoms, 8 k-points): 15 h on 32 vCPUs (Intel Xeon).", "Our DFT code, revPBE DFPT permittivity and Born charges with their ground state (171 atoms, 8 k-points, 8-point k-mesh for the field's response in a reduced basis): 45 min on 32 vCPUs (AMD EPYC).", "Together these used 504 vCPU-hours."]}}